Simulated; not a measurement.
{"formula": "Pb2TiO(AsO4)2", "space_group": "P2_1/c", "property": "orbital make-up of the electronic states", "method": {"name": "r²SCAN, with Löwdin's projections of the states", "program": "our DFT code", "known_error": "In our tests on 61 crystals, our DFT code and VASP agreed within 0.05 eV on a centre and 1 point on a share nine times in ten, but another choice of orbitals often changes a share by 10 to 60% of itself, and typically moves a centre by 0.1 eV, or by 0.3 for an early metal's d and 0.7 for a metal's p."}, "notes": ["Our DFT code projects the states on free atoms' orbitals, made orthogonal by Löwdin's method, and our own script averages over energy, so counts and shares are approximate.", "A shell's centre is the mean energy of the middle 80% of its filled states, over all its element's atoms, and its marks are the means around their 10% and 90% points. Its count includes its share of the bonds, so a formally empty shell has one too.", "What a shell has below the lowest energy that is counted, as in the 2s bands of N, O and F, is left out, so its count can be short.", "Energies are from the valence-band top, and states are counted down to −12 eV, or −17 for Pb 6s and As 4s. A shell may have gaps between its marks, so its centre is a mean and needn't be a level. Weight in a distant band can pull a mark far out, and the centre too.", "The shares of the highest filled and the lowest empty state are means over any states that are degenerate with them. Those within 0.3 eV can differ, since a flatter band nearby can outweigh that state.", "The rest of the states lies in shells that aren't named, such as most elements' outer s, or in no orbital, as between the atoms. Most metals' empty p shells aren't projected on, so their neighbours' counts and shares take in part of that weight.", "These states are calculated without spin–orbit coupling, which would split Pb 6p.", "The remaining notes are on the crystal's structure and ground state.", "The gap in r²SCAN is typically 20 to 30% too narrow, by our tests."], "values": {"filled_shells": {"Pb 6s": {"electrons_per_atom": 1.9, "centre_eV": -4.99, "lower_mark_eV": -7.3, "upper_mark_eV": -0.4}, "Pb 6p": {"electrons_per_atom": 0.8, "centre_eV": -3.29, "lower_mark_eV": -6.0, "upper_mark_eV": -1.3}, "Ti 3d": {"electrons_per_atom": 1.9, "centre_eV": -3.35, "lower_mark_eV": -6.1, "upper_mark_eV": -1.3}, "As 4s": {"electrons_per_atom": 0.5, "centre_eV": -8.72, "lower_mark_eV": -9.2, "upper_mark_eV": -7.0}, "As 4p": {"electrons_per_atom": 1.2, "centre_eV": -4.98, "lower_mark_eV": -6.3, "upper_mark_eV": -2.8}, "O 2p": {"electrons_per_atom": 4.9, "centre_eV": -2.68, "lower_mark_eV": -6.1, "upper_mark_eV": -0.8}}, "shares_within_0.3_eV_of_the_valence_band_top_percent": {"O 2p": 72, "Pb 6s": 22, "Pb 6p": 2, "Ti 3d": 1, "As 4p": 1, "the rest": 2}, "shares_within_0.3_eV_of_the_conduction_band_bottom_percent": {"Ti 3d": 82, "O 2p": 11, "Pb 6p": 2, "As 4s": 1, "As 4p": 1, "the rest": 2}, "shares_of_the_highest_filled_state_percent": {"O 2p": 73, "Pb 6s": 23, "Pb 6p": 2, "As 4p": 1, "the rest": 2}, "shares_of_the_lowest_empty_state_percent": {"Ti 3d": 82, "O 2p": 11, "As 4s": 3, "Pb 6p": 2, "the rest": 2}}, "structure": {"cell": {"a": 6.849, "b": 16.609, "c": 7.274, "beta": 113.54}, "sites": [["Pb", "4e", 0.2227, 0.0593, 0.4521], ["Pb", "4e", 0.2652, 0.6229, 0.5637], ["Ti", "4e", 0.2392, 0.2447, 0.7147], ["As", "4e", 0.235, 0.0776, 0.9812], ["As", "4e", 0.2614, 0.6623, 0.0332], ["O", "4e", 0.0091, 0.0379, 0.8191], ["O", "4e", 0.064, 0.7164, 0.851], ["O", "4e", 0.1574, 0.6038, 0.1588], ["O", "4e", 0.1698, 0.1408, 0.1374], ["O", "4e", 0.2362, 0.2135, 0.4835], ["O", "4e", 0.3406, 0.1357, 0.849], ["O", "4e", 0.3891, 0.6046, 0.9248], ["O", "4e", 0.4046, 0.0132, 0.1407], ["O", "4e", 0.4408, 0.7303, 0.1842]], "relaxed_in": "r²SCAN", "starting_structure": "a calculated one from the Materials Project"}, "ground_state": {"method": "r²SCAN", "program": "our DFT code", "energy_above_hull_meV_per_atom": 0, "magnetic_order": "none"}, "run_times": {"this_property": ["Our DFT code, r²SCAN single point with density of states (56 atoms, 48 k-points, 324-point k-mesh for the density of states): 5.5 min on 16 vCPUs (AMD EPYC)."]}}